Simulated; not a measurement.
{"formula": "PdCrPaO6", "space_group": "P-31c", "property": "effective masses", "method": {"name": "r²SCAN without spin–orbit coupling or phonons, as the bare bands' conductivity masses, averaged over each edge's carriers at 300 K", "program": "The DFT code and BoltzTraP2 26.3.1", "known_error": "We have no test on magnets or on bands as narrow as its holes', whose masses depend strongly on the functional, and whose real carriers often hop as small polarons."}, "notes": ["A carrier's mass is the harmonic mean over directions.", "The distance to the next band is the least at one k-point, among the states within 0.1 eV of the edge.", "The masses are averaged over magnetic domains.", "The moments are held in their order, which a real crystal may have lost at 300 K. Another order, even of nearly the same energy, can halve or double a heavy mass.", "In reality an actinide's 5f bands are much changed by spin–orbit coupling and by correlation, which are left out, so the figures for any edge that is made of them are only a rough guide.", "The remaining notes are on the crystal's structure and ground state.", "Few compounds of Pa have been made, so a missing competing phase is likelier than usual.", "r²SCAN can choose the wrong magnetic order, or give one to a crystal that really has none."], "caution": "Some of these results are doubtful; see the notes after them.", "structure": {"cell": {"a": 5.234, "c": 8.774}, "sites": [["Pd", "2c", "1/3", "2/3", 0.25], ["Cr", "2b", 0, 0, 0], ["Pa", "2d", "2/3", "1/3", 0.25], ["O", "12i", 0.0196, 0.3313, 0.1217]], "relaxed_in": "r²SCAN", "starting_structure": "a calculated one from the Alexandria database"}, "values": {"electron_mass_mₑ": 2.1, "electron_masses_by_direction_mₑ": {"in the ab plane": 2.2, "along c": 1.9}, "electron_density_of_states_mass_mₑ": 3.1, "effective_density_of_conduction_states_at_300_K_per_cm3": 1.4e+20, "distance_to_the_next_conduction_band_of_its_spin_eV": 0.1, "hole_mass_mₑ": 8.1, "hole_masses_by_direction_mₑ": {"in the ab plane": 9.2, "along c": 6.5}, "hole_density_of_states_mass_mₑ": 8.4, "effective_density_of_valence_states_at_300_K_per_cm3": 6.1e+20, "distance_to_the_next_valence_band_of_its_spin_eV": 0.0}, "ground_state": {"method": "r²SCAN", "program": "dft", "energy_above_hull_meV_per_atom": 189, "magnetic_order": "antiferromagnetic"}, "notes_on_the_results": {"notes": ["HSE06 puts a band edge in another valley, so the masses may differ from these.", "The gap of these bands, 0.76 eV, is well under HSE06's, 2.28, but HSE06 can overstate the gaps of such compounds, so either may be the nearer.", "The magnetic cell is twice as large as the crystal's primitive cell. That folds the bands, so the next band can be the same one, brought from another wavevector.", "The remaining notes are on the crystal's structure and ground state.", "A non-collinear magnetic order, of which none was calculated, is likely to be lower.", "Without a U, the gap in r²SCAN of a compound with moments on an open d shell can be several times too narrow."]}, "run_times": {"this_property": ["r²SCAN single point with band energies, 8 runs (36 atoms, 96 k-points, spin-polarised): from 32 s (bands at 46 k-points) to 4.8 min (bands at 282 k-points) on 16 vCPUs, summing to 18 min.", "BoltzTraP2, band interpolation and Boltzmann transport (36 atoms, 26 bands, 555 irreducible k-points): 11 s on 4 vCPUs (AMD EPYC).", "Together these used 4.9 vCPU-hours."]}}